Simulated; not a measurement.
{"material": "WSeS on HfSSe", "family": "stacked monolayers of transition-metal dichalcogenides", "design": {"first": "HfSSe", "second": "WSeS"}, "what": "The band offsets of one monolayer on another. The barrier for an electron is the second sheet's conduction edge less the first's, and for a hole the first's valence edge less the second's. Where a sheet's two faces are of different elements, the one named last faces the other sheet. A polar sheet's free structure may be given either way up. No sheet's stability was tested. Structures are Cartesian, in Å.", "method": "Each free sheet is relaxed in r²SCAN+rVV10 within its structure type, after a rough relaxation in PBEsol. Its band edges against the vacuum are HSE06's, with r²SCAN's shift by spin–orbit coupling. A slightly strained common cell, relaxed in r²SCAN+rVV10, adds the dipole that joining makes. It stands for a twisted or incommensurate stack, on which the spacing and binding depend. The sheets' mixing of states and screening of each other are left out, as are excitons, and an alloy is one ordered cell. All is in VASP, without spin polarisation.", "check_against_measurements": {"summary": "Five measured barriers for electrons, all between dichalcogenides of Mo, W or Pt, were missed by 0.07 eV on average, and the difference between two that share a sheet by 0.13 eV, against 0.29 for predicting no change. Three are differences of excitons' energies that neglect their binding, so are probably too small (Baranowski 2017, Catanzaro 2023, Zhao 2024), one is converted from a valence offset (Li 2021, with Goryca 2019's gaps), and the only one from tunnelling spectra was missed by 0.26 eV (Zhang 2025). No polar sheet, no sheet of Zr, Hf or Pd, and no gap or binding energy was checked.", "properties": {"barrier for electrons": {"bar": "missed, with only five measured junctions and four independent changes, where it asks for six of each (their error in a change was 0.13 eV, against 0.29 for predicting none)", "least_change_taken_as_resolved": "0.3 eV"}}, "failed": {"barrier for holes": "an error in a change of 1.12 eV, against a bar of 0.35 and 1.07 for predicting no change, mostly through three doubtful measurements among nine"}}, "caution": "Some of these results are doubtful; see the notes after them.", "first": {"name": "HfSSe", "formula": "HfSeS", "structure_type": "octahedra, like CdI₂", "edges_against_the_facing_vacuum_eV": {"r2SCAN": {"valence": -6.143, "conduction": -4.984}, "HSE06": {"valence": -6.394, "conduction": -4.838}, "HSE06_with_spin_orbit_shift": {"valence": -6.246, "conduction": -4.835}}, "edges_in_this_cell's_zone": ["Γ", "M"], "gap_eV": 1.411, "least_direct_gap_eV": 2.289, "vacuum_rise_from_far_to_facing_side_eV": 0.069, "before_relaxing": {"symbols": ["S", "Hf", "Se"], "cell": [[3.6465, 0.0, 0.0], [-1.82325, 3.157962, 0.0], [0.0, 0.0, 17.129279]], "positions": [[-0.0, 2.105308, 7.0], [0.0, 0.0, 8.438812], [1.82325, 1.052654, 10.129279]]}, "relaxed": {"symbols": ["S", "Hf", "Se"], "cell": [[3.689182, 0.0, 0.0], [-1.844591, 3.194925, 0.0], [0.0, 0.0, 16.992775]], "positions": [[-0.0, 2.12995, 7.0], [-0.0, 0.0, 8.385896], [1.844591, 1.064975, 9.992775]]}}, "second": {"name": "WSeS", "formula": "WSeS", "structure_type": "trigonal prisms, like MoS₂", "edges_against_the_facing_vacuum_eV": {"r2SCAN": {"valence": -5.966, "conduction": -4.127}, "HSE06": {"valence": -6.168, "conduction": -3.981}, "HSE06_with_spin_orbit_shift": {"valence": -5.938, "conduction": -4.034}}, "edges_in_this_cell's_zone": ["K", "K"], "gap_eV": 1.904, "least_direct_gap_eV": 1.904, "vacuum_rise_from_far_to_facing_side_eV": 0.709, "before_relaxing": {"symbols": ["S", "W", "Se"], "cell": [[3.1702, 0.0, 0.0], [-1.5851, 2.745474, 0.0], [0.0, 0.0, 17.387262]], "positions": [[0.0, 1.830316, 7.0], [0.0, 0.0, 8.583144], [0.0, 1.830316, 10.387262]]}, "relaxed": {"symbols": ["S", "W", "Se"], "cell": [[3.237731, 0.0, 0.0], [-1.618866, 2.803957, 0.0], [0.0, 0.0, 17.230382]], "positions": [[-0.0, 1.869305, 7.0], [-0.0, 0.0, 8.529773], [-0.0, 1.869305, 10.230382]]}}, "alignment": "type II, with electrons in HfSSe and holes in WSeS, 1.12 eV apart", "barriers_from_first_into_second_eV": {"electron": 0.784, "hole": -0.292}, "stack": {"principal_strains": [[0.0067, 0.0067], [-0.0066, -0.0066]], "spacing_A": 3.456, "rigid_binding_meV_per_A2": 15.64, "rise_of_second_sheet_by_the_dipole_eV": -0.017, "before_relaxing": {"symbols": ["S", "Hf", "Se", "S", "Hf", "Se", "S", "Hf", "Se", "S", "W", "Se", "S", "W", "Se", "S", "W", "Se", "S", "W", "Se"], "cell": [[6.432798, 0.0, 0.0], [3.2164, 5.570967, 0.0], [0.0, 0.0, 23.562157]], "positions": [[2.144266, 0.0, 7.0], [0.0, 0.0, 8.385896], [4.288533, 3.713978, 9.992775], [5.360666, 1.856989, 7.0], [3.216399, 1.856989, 8.385896], [4.288532, -0.0, 9.992775], [2.144266, 3.713978, 7.0], [6.432799, 3.713978, 8.385896], [1.072133, 1.856989, 9.992775], [3.526399, 2.026988, 13.331775], [1.9182, 2.955483, 14.861548], [3.526399, 2.026988, 16.562157], [6.742799, 2.026988, 13.331775], [5.134599, 2.955483, 14.861548], [6.742799, 2.026988, 16.562157], [5.134599, 4.812472, 13.331775], [0.31, 0.17, 14.861548], [5.134599, 4.812472, 16.562157], [8.350999, 4.812472, 13.331775], [3.526399, 0.17, 14.861548], [8.350999, 4.812472, 16.562157]]}, "relaxed": {"symbols": ["S", "Hf", "Se", "S", "Hf", "Se", "S", "Hf", "Se", "S", "W", "Se", "S", "W", "Se", "S", "W", "Se", "S", "W", "Se"], "cell": [[6.432798, 0.0, 0.0], [3.2164, 5.570967, 0.0], [0.0, 0.0, 23.67613]], "positions": [[2.143373, -0.001929, 7.0], [-0.000182, -0.000303, 8.378136], [4.286925, 3.712223, 9.974772], [5.360193, 1.856777, 7.001027], [3.215912, 1.856508, 8.374265], [4.2852, 0.001906, 9.973234], [8.576435, 3.715041, 7.000814], [6.432381, 3.714017, 8.377302], [7.50873, 1.85591, 9.969537], [3.526322, 2.026466, 13.424667], [1.918675, 2.954662, 14.966903], [3.526515, 2.026923, 16.675387], [6.739248, 2.028331, 13.432967], [5.133517, 2.956893, 14.966576], [6.742517, 2.027234, 16.67613], [5.137098, 4.815319, 13.426576], [0.310898, 0.170096, 14.966847], [5.135053, 4.812956, 16.67548], [8.353747, 4.810048, 13.42937], [3.527977, 0.170345, 14.966014], [8.351445, 4.812285, 16.675658]]}}, "notes_on_the_results": {"warnings": ["One barrier is too near zero for this method to settle the type of alignment."]}, "run_times": ["r²SCAN+rVV10 relaxation of a free sheet in VASP, on 9×9 k-points (3 atoms): 1,118 s on 16 vCPUs (AMD EPYC).", "r²SCAN and HSE06 bands of a free sheet in VASP, on 12×12 k-points (3 atoms): 145 s on 16 vCPUs (Intel Xeon).", "r²SCAN bands of a free sheet with spin–orbit coupling in VASP, on 24×24 k-points (3 atoms): 318 s on 16 vCPUs (Intel Xeon).", "r²SCAN+rVV10 relaxation of a free sheet in VASP, on 10×10 k-points (3 atoms): 328 s on 16 vCPUs (Intel Xeon).", "r²SCAN and HSE06 bands of a free sheet in VASP, on 18×18 k-points (3 atoms): 591 s on 16 vCPUs (AMD EPYC).", "r²SCAN bands of a free sheet with spin–orbit coupling in VASP, on 36×36 k-points (3 atoms): 524 s on 16 vCPUs (AMD EPYC).", "r²SCAN+rVV10 search for the stack's spacing in VASP, on 4×4 k-points (21 atoms): 3,266 s on 16 vCPUs (AMD EPYC).", "r²SCAN+rVV10 relaxation of the stack in VASP, on 4×4 k-points (21 atoms): 633 s on 16 vCPUs (Intel Xeon).", "r²SCAN+rVV10 energy and dipole of the stack in VASP, on 4×4 k-points (21 atoms): 386 s on 16 vCPUs (AMD EPYC).", "r²SCAN+rVV10 energy and dipole of the stack's lower sheet in VASP, on 4×4 k-points (9 atoms): 305 s on 16 vCPUs (AMD EPYC).", "r²SCAN+rVV10 energy and dipole of the stack's upper sheet in VASP, on 4×4 k-points (12 atoms): 167 s on 16 vCPUs (Intel Xeon)."]}